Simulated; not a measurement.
{"formula": "Ta4NiGa", "space_group": "P4/mcc", "property": "Bader charges", "method": {"name": "r²SCAN, with Bader's analysis of the density", "program": "our DFT code", "known_error": "In our tests on over 100 crystals, our DFT code's and VASP's mean charges of an element differed by 0.01 e in the median, and by about 0.3 e at most, in perchlorates, where our DFT code's match a calculation with all the electrons."}, "notes": ["A Bader charge is not an oxidation state: in a salt it's usually smaller, and in an alloy it also counts how the atoms share the space.", "Our own script averages the atoms' charges, and gives any maximum of the density on a bond between two like atoms of a non-metal or metalloid to those atoms.", "Electrons between the atoms, as in an electride, count as an atom's unless the density has a maximum there.", "The values leave out spin–orbit coupling."], "structure": {"cell": {"a": 6.265, "c": 4.939}, "sites": [["Ta", "8m", 0.1467, 0.3337, 0], ["Ni", "2a", 0, 0, 0.25], ["Ga", "2c", 0.5, 0.5, 0.25]], "relaxed_in": "r²SCAN", "starting_structure": "a calculated one from the Alexandria database"}, "values": {"mean_charges_e": {"Ta": 0.63, "Ni": -1.39, "Ga": -1.11}, "mean_basin_volumes_Å3": {"Ta": 16.6, "Ni": 14.2, "Ga": 16.4}}, "ground_state": {"method": "r²SCAN", "program": "our DFT code", "energy_above_hull_meV_per_atom": 0, "magnetic_order": "none"}, "run_times": {"this_property": ["Our DFT code, r²SCAN single point with Bader charges (12 atoms, 448 k-points): 79 s on 4 vCPUs (AMD EPYC)."]}}